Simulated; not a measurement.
{"formula": "DyBi2O4I", "space_group": "P4/mmm", "property": "dielectric response", "method": {"name": "r²SCAN perturbation theory, at 0 K", "program": "our DFT code", "known_error": "In our tests of r²SCAN on salts of Pb or Bi, without spin–orbit coupling, the static permittivity was typically 17% from the measured one and up to 68% (12 crystals), and no electronic permittivity under 10 was compared with a measurement, but no tested crystal had 4f in the core."}, "notes": ["The indices and the reflectance, at normal incidence, hold well below the gap and above the vibrations, and the polarisability is by Clausius and Mossotti's relation. A single permittivity is a mean over directions, and the single index and the reflectance follow from the mean electronic permittivity. The principal indices are listed lowest first, and the birefringence is their spread.", "Tensors have x along a and y in the plane of a and b, and a Born tensor is that of the atom at its site's listed position, with a row for each direction of the field.", "The listed frequencies are harmonic, at Γ and transverse, with each degenerate set given once. Stability away from Γ wasn't calculated.", "The remaining notes are on the crystal's structure and ground state.", "Dy is calculated as trivalent, with its 4f electrons held in the core, so their moment and levels are left out. Its PAW file is pslibrary's, regenerated with an added f projector that was set by agreement with VASP.", "The gap in r²SCAN is typically 20 to 30% too narrow, by our tests.", "With spin–orbit coupling a gap in r²SCAN is usually too narrow, so it needn't be nearer the real one than the gap without.", "The ground state's values with spin–orbit coupling are our DFT code's without it, plus the changes that VASP finds in r²SCAN, since our DFT code can't add it with our PAW files that hold 4f electrons in the core."], "caution": "The crystal's structure or ground state is in some doubt; see the notes after the results.", "structure": {"cell": {"a": 3.907, "c": 9.677}, "sites": [["Dy", "1a", 0, 0, 0], ["Bi", "2h", 0.5, 0.5, 0.2543], ["O", "4i", 0, 0.5, 0.1414], ["I", "1b", 0, 0, 0.5]], "relaxed_in": "r²SCAN", "starting_structure": "a measured one from the Crystallography Open Database"}, "values": {"static_permittivity": 25.0, "electronic_permittivity": 5.95, "ionic_permittivity": 19.1, "refractive_index": 2.44, "principal_refractive_indices": [2.315, 2.499, 2.499], "birefringence": 0.184, "reflectance_below_the_gap": 0.175, "electronic_polarisability_Å3_per_formula_unit": 22.0, "static_permittivity_tensor": [[28.8, 0, 0], [0, 28.8, 0], [0, 0, 17.6]], "electronic_permittivity_tensor": [[6.25, 0, 0], [0, 6.25, 0], [0, 0, 5.36]], "born_charges_e": [{"site": "Dy", "mean": 4.37, "tensor": [[3.73, 0, 0], [0, 3.73, 0], [0, 0, 5.66]]}, {"site": "Bi", "mean": 4.49, "tensor": [[5.24, 0, 0], [0, 5.24, 0], [0, 0, 3.0]]}, {"site": "O", "mean": -2.88, "tensor": [[-4.0, 0, 0], [0, -2.21, 0], [0, 0, -2.44]]}, {"site": "I", "mean": -1.83, "tensor": [[-1.8, 0, 0], [0, -1.8, 0], [0, 0, -1.9]]}], "infrared_active_frequencies_cm-1": [57, 67, 104, 189, 258, 399, 449], "permittivity_that_each_adds": [5.72, 2.86, 0.66, 0.06, 8.19, 1.16, 0.45], "other_optical_frequencies_cm-1": [58, 122, 265, 301, 431, 452, 537], "highest_polar_longitudinal_frequency_cm-1": 518}, "ground_state": {"method": "r²SCAN", "program": "our DFT code", "energy_above_hull_meV_per_atom": 0, "magnetic_order_without_4f_moments": "none"}, "notes_on_the_results": {"notes": ["Of the 19.1 that the ions add to the mean permittivity, 8.19 comes from the vibration at 258 cm⁻¹ (kinetic energy 90% O), 5.72 from that at 57 cm⁻¹ (83% I and 13% Bi) and 2.86 from that at 67 cm⁻¹ (81% I and 11% Dy). The polar vibrations' mean frequency, weighted by what each adds and taken over inverse squares, is 86 cm⁻¹.", "The lowest optical vibration's kinetic energy is 83% I and 13% Bi, and the highest one's 96% O.", "The structure's symmetry forbids piezoelectricity.", "The remaining notes are on the crystal's structure and ground state.", "The ground state's band edges weren't searched for again with spin–orbit coupling, so its gap with that may be too wide."]}, "run_times": {"this_property": ["Our DFT code, r²SCAN DFPT Γ-point phonons, permittivity and Born charges with their ground state (8 atoms, 100 k-points, 400-point k-mesh for the field's response in a reduced basis, 864-point k-mesh for the sum of the electric susceptibility): 1.9 min on 16 vCPUs (AMD EPYC)."]}}